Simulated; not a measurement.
{"formula": "ZrFe4Sn", "space_group": "F-43m", "property": "magnetocrystalline anisotropy and orbital moments", "method": {"name": "r²SCAN with spin–orbit coupling, by second variation with a local stand-in for r²SCAN's exchange–correlation kernel in the spins' response", "program": "dft", "known_error": "We haven't tested its orbital moments against measurements."}, "notes": ["Orbital moments are means over a site's atoms, within atomic spheres, in second variation, and positive where parallel to the atom's spin.", "The finest k-mesh has 432 points, with 61 empty bands and a smearing of 0.1 eV.", "The remaining notes are on the crystal's structure and ground state.", "r²SCAN puts the magnetic metals Cr, Fe and Co too low in energy beside many of their compounds, so one that has been made can seem unstable, most of all where that element is among its competing phases.", "r²SCAN can give a metal moments that are too large, or that the real one lacks, and can choose the wrong order."], "values": {"anisotropy_constant_MJ_per_m3": null, "spin_magnetisation_T": 1.26, "orbital_moments_μB": {"spins along a": {"Zr": -0.016, "Fe": 0.047}}}, "structure": {"cell": {"a": 7.111}, "sites": [["Zr", "4a", 0, 0, 0], ["Fe", "16e", 0.6266, 0.6266, 0.6266], ["Sn", "4c", 0.25, 0.25, 0.25]], "relaxed_in": "r²SCAN", "starting_structure": "a calculated one from the Open Quantum Materials Database"}, "ground_state": {"method": "r²SCAN", "program": "dft", "energy_above_hull_meV_per_atom": 65, "magnetic_order": "ferrimagnetic"}, "notes_on_the_results": {"notes": ["Spin–orbit coupling is added to the collinear state by second variation. In r²SCAN the spin moments within atomic spheres are Zr −0.65, Fe 2.78 μB.", "The crystal and its order are cubic, so to second order in the coupling no direction is favoured. The fourth-order constant that is left isn't calculated. In a metal it is usually some hundredths of a MJ/m³, but can be much more where an atom has a large orbital moment."]}, "run_times": {"this_property": ["r²SCAN single point with force-theorem magnetic anisotropy (6 atoms, 432 k-points, spin-polarised): 33 s on 4 vCPUs (AMD EPYC)."]}}